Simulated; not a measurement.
{"formula": "LaGa3", "space_group": "C2/m", "property": "relaxed structure and formation energy", "method": {"name": "r²SCAN", "program": "dft", "known_error": "On alloys and other crystals with few anions or none in our tests, it missed measured formation enthalpies by 0.05 eV per atom and volumes by 1.5% on average. Its competing phases and elements may have used one too. Put on one zero, their energies agreed within 0.13 meV per atom in nine of ten, but about one magnetic run in fifty ended in another state."}, "notes": ["A learned potential took the relaxation's first steps, and DFT finished it. No distortion of lower symmetry was looked for, except any that an order of spins or orbitals brings, so the crystal may be unstable against one.", "The hull is built from a list of measured and predicted phases of these elements, in the same method. Most of those were relaxed by a learned potential and then loosely by DFT, which in a few left the potential's cell as it was.", "The states at the Fermi level are averaged over about 0.1 eV.", "A label such as Ga1 counts that element's sites, in the structure's order.", "The formation energy is relative to double hcp La and α-Ga."], "structure": {"cell": {"a": 11.51, "b": 4.279, "c": 7.29, "beta": 106.34}, "sites": [["La", "4i", 0.1083, 0, 0.2907], ["Ga", "4i", 0.1854, 0, 0.8044], ["Ga", "4i", 0.3941, 0, 0.3977], ["Ga", "4i", 0.3991, 0, 0.042]], "relaxed_in": "r²SCAN", "before_relaxation": {"source": "a guess, made by putting other elements into another crystal's structure, and relaxing or resizing it with learned potentials", "space_group": "C2/m", "cell": {"a": 11.475, "b": 4.281, "c": 7.28, "beta": 105.59}, "sites": [["La", "4i", 0.1091, 0, 0.292], ["Ga", "4i", 0.1869, 0, 0.8022], ["Ga", "4i", 0.3947, 0, 0.3939], ["Ga", "4i", 0.399, 0, 0.0409]]}}, "values": {"formation_energy_eV_per_atom": -0.682, "energy_above_hull_meV_per_atom": 0, "cohesive_energy_eV_per_atom": 3.79, "band_gap_eV": 0.0, "states_at_fermi_level_per_eV_per_atom": 0.19, "unenhanced_sommerfeld_coefficient_mJ_per_K2_per_mol_of_atoms": 0.45, "density_g_per_cm3": 6.71, "volume_Å3_per_atom": 21.53, "magnetic_order": "none", "dimensions_of_bonding": 3, "is_polar": false, "nearest_neighbours_Å": {"Ga–Ga": 2.48, "La–Ga": 3.13}, "neighbours": {"La": "13 Ga at 3.13 to 3.60 Å", "Ga1": "5 Ga (1 at 2.58, 2 at 2.61 and 2 at 2.72 Å) and 4 La (1 at 3.25, 2 at 3.41 and 1 at 3.60 Å) [2 more Ga at 3.54 Å]", "Ga2": "4 Ga (1 at 2.48 and 3 at 2.61 Å) and 5 La (2 at 3.13, 1 at 3.16 and 2 at 3.51 Å)", "Ga3": "5 Ga at 2.56 to 2.72 Å and 4 La (2 at 3.22 and 2 at 3.35 Å)"}, "lowest_mixture_of_other_formulas": [{"formula": "La3Ga8", "space_group": "Immm", "share_of_atoms": 0.688, "formation_energy_eV_per_atom": -0.727, "structure_is_from": "Alexandria"}, {"formula": "LaGa4", "space_group": "I4/mmm", "share_of_atoms": 0.312, "formation_energy_eV_per_atom": -0.559, "structure_is_by_analogy": true}], "energy_above_that_mixture_meV_per_atom": -7}, "notes_on_the_results": {"notes": ["Another structure of this formula, one built by analogy with a form of LaAl₃, in space group P6_3/mmc, lies 27 meV per atom above the crystal.", "The relaxed crystal is itself among the listed phases, one built by analogy with a form of PrZn₃.", "No moments survive from a start with parallel spins.", "It has no gap, as the valence and conduction bands overlap, by at least 0.59 eV."]}, "run_times": {"relaxation_and_ground_state": ["The learned potential PET-MAD, first guess at the structure, which DFT may not use (8 atoms): 16 s on 4 vCPUs (AMD EPYC).", "r²SCAN single point, 3 runs (8 atoms): from 12 s (192 k-points, light settings) to 22 s (192 k-points, spin-polarised, light settings) on 4 vCPUs (AMD EPYC), summing to 50 s.", "r²SCAN single point (8 atoms, 576 k-points): 8 s on 16 vCPUs (AMD EPYC).", "r²SCAN relaxation, 2 runs (8 atoms): 12 s (240 k-points, 6 steps) and 21 s (576 k-points, 4 steps) on 16 vCPUs (AMD EPYC).", "r²SCAN single point with band energies, 2 runs (8 atoms, 288 k-points): 16 s (bands at 369 k-points) and 26 s (bands at 1,216 k-points) on 16 vCPUs (AMD EPYC).", "r²SCAN single point with band energies, 2 runs (8 atoms, 288 k-points, bands at 41 k-points): 19 to 20 s each on 4 vCPUs (AMD EPYC).", "Together these used 29 vCPU-minutes."]}}